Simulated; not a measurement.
{"formula": "Ta5Mo", "space_group": "P2/m", "property": "optical response and colour of a metal", "method": {"name": "r²SCAN", "program": "dft", "known_error": "In our tests on 21 metals, its reflectance near 633 nm missed the measured one by 4 percentage points in the median, but by 19 to 28 in copper, TiN and AuAl₂, and in an earlier test by 38 in VN."}, "notes": ["The spectrum is that of independent particles, without local fields or spin–orbit coupling. The free electrons' damping isn't calculated, but taken as 0.1 eV. The transitions between bands are smeared by 0.1 eV, and their lifetimes, which would smooth peaks and dips, are left out.", "A reflectance is a flat surface's at normal incidence, and the colour is that of its mirror reflection in daylight. They and ε are means over polarisations. The film is free-standing and has that mean ε, and the sunlight is AM1.5G. The sphere is far smaller than the wavelength, and a value for a range is a mean over photon energy.", "The lowest plasmon is taken as the first energy at which ε₁ rises through zero with an ε₂ under 2, or under 5 if that zero is sharp. The strongest peak of energy loss can lie far higher. Over 8 eV ε₁ often grazes zero, so the plasmon can be many eV wide, and another zero could have counted. Its energy hasn't been tested against measurement."], "caution": "The crystal's structure or ground state is in some doubt; see the notes after the results.", "structure": {"cell": {"a": 2.868, "b": 4.604, "c": 7.996, "beta": 90.25}, "sites": [["Ta", "1a", 0, 0, 0], ["Ta", "2m", 0.3047, 0, 0.3375], ["Ta", "2n", 0.3222, 0.5, 0.8294], ["Mo", "1f", 0, 0.5, 0.5]], "relaxed_in": "r²SCAN", "starting_structure": "a calculated one from the Alexandria database"}, "values": {"unscreened_plasma_energy_of_free_electrons_eV": 6.06, "least_unscreened_plasma_energy_over_polarisations_eV": 5.99, "polarisation_of_plasmon_and_onset": "none, as they are those of the mean ε", "lowest_plasmon_eV": 22.49, "interband_onset_eV": null, "reflectance_percent": {"450 nm": 50, "550 nm": 49, "633 nm": 50, "650 nm": 51}, "permittivity_at_633_nm": {"ε1": -0.72, "ε2": 15}, "interband_ε2": {"0.5 eV": 134, "0.75 eV": 54, "1 eV": 23, "1.25 eV": 14, "1.5 eV": 12, "2 eV": 15, "3 eV": 17, "5 eV": 16}, "plasmonic_quality_−ε1/ε2_at_633_nm": 0.05, "colour_CIELAB": {"L*": 76, "a*": 1, "b*": -1, "C*": 1}, "sunlight_absorbed_by_an_opaque_piece_percent": 34, "daylight_through_a_10_nm_film_percent": 27, "width_of_hyperbolic_range_eV": 0.0, "absorption_of_a_small_sphere_in_water_um2_per_um3": {"400 to 700 nm": 15, "700 to 1350 nm": 5.1}, "mean_interband_ε2_from_800_to_2500_nm": 38}, "ground_state": {"method": "r²SCAN", "program": "dft", "energy_above_hull_meV_per_atom": 38, "magnetic_order": "none"}, "notes_on_the_results": {"notes": ["The free electrons' plasma energy is 6.06 eV (6.1 at 15° from a, 6.1 along b and 6.0 at 16° from c). The mean ε₁ first rises through zero at 2.01 eV, but with an ε₂ of 15 that is too damped to count as a plasmon. The lowest zero that is sharp, or has little loss, is the plasmon at 22.49 eV.", "Up to 8 eV, the mean ε₂ of the transitions between bands has local peaks of 18 at 2.6 eV and 19 at 5.5 eV. It is already over 1 at 0.3 eV, the lowest energy that is looked at, so no onset is given. A clear window, in which it stays under 1 just above the plasmon, is looked for only where the plasmon lies under 5 eV.", "At 633 nm, by axis, ε is −2.1 + 14i nearly perpendicular to the bc plane, −0.53 + 15i at 8° from c and 0.42 + 16i along b.", "The absorption of a small sphere of it in water has no strong, clear peak between 0.5 and 5 eV, but rises to 30 μm² per μm³ by 5 eV. The sphere's plasmon needs ε₁ near −3.5 and a small ε₂.", "From 3.52 eV to 4.05 eV, ε₁ is negative for one polarisation and positive for another, and that is the widest of several such stretches. But to count as hyperbolic it has to be larger in size than ε₂ in both, and no such range is 0.05 eV wide. Within that stretch it comes nearest at 3.88 eV, where ε is −0.88 + 14i at 40° from c and 1.1 + 14i at 40° from a.", "The remaining notes are on the crystal's structure and ground state.", "Another structure of this formula, one from Alexandria in space group P4/mmm, lies 21 meV per atom below the crystal."]}, "run_times": {"this_property": ["r²SCAN single point with independent-particle optics (6 atoms, 540 k-points, 135-point k-mesh for the optics, 104 bands, k·p interpolation between the k-points): 92 s on 4 vCPUs (Intel Xeon)."]}}